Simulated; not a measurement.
{"formula": "Ti2Pt2InSb", "space_group": "I-42d", "property": "Seebeck coefficient against doping and temperature", "of": {"carriers": "electrons"}, "method": {"name": "Boltzmann equation at a constant relaxation time, on HSE06's bands with spin–orbit coupling", "program": "The DFT code and BoltzTraP2 26.3.1", "known_error": "In our tests on 16 doped crystals with gaps under 1 eV in r²SCAN, it missed 66 measured coefficients by 20 μV/K in the median, and nine in ten by under 70. Our tests had bands that were fitted to HSE06's levels at fewer k-points."}, "notes": ["In an intermetallic compound of a transition metal, HSE06 can make the gap far too wide.", "Each mass is that of one parabolic band with as many electrons and the same conductivity or Seebeck coefficient. Those are of the electrons alone, and count the undoped crystal's own among them.", "The values without an axis are for grains of all orientations side by side.", "While one sign of carrier conducts, the coefficient depends on how the relaxation time changes with energy, and not on its length. The second set of values has scattering in proportion to the density of states, which in doped crystals missed measurements by more, nearly always falling short, and sometimes had the wrong sign.", "Doping only moves the Fermi level in the static crystal's bands, which is crude at 10²¹ per cm³. Phonon drag and polarons are left out, and whether the crystal can be so doped or so heated isn't calculated.", "The remaining notes are on the crystal's structure and ground state.", "In an intermetallic compound, boride, carbide or silicide of a transition metal, the gap in r²SCAN can be too wide as well as too narrow.", "With spin–orbit coupling a gap in r²SCAN is usually too narrow, so it needn't be nearer the real one than the gap without."], "caution": "Some of these results are doubtful; see the notes after them.", "values": {"net_doping_per_cm3": [1e+18, 1e+19, 1e+20, 1e+21], "seebeck_coefficient_microvolt_per_K": {"300 K": [-641, -443, -247, -78], "600 K": [-722, -523, -326, -143], "900 K": [-646, -573, -377, -188]}, "seebeck_coefficient_with_scattering_by_density_of_states_microvolt_per_K": {"300 K": [-602, -404, -209, -43], "600 K": [-671, -472, -275, -87], "900 K": [-598, -515, -318, -126]}, "seebeck_coefficient_by_axis_microvolt_per_K": {"a": {"300 K": [-644, -446, -251, -88], "600 K": [-733, -535, -338, -156], "900 K": [-661, -584, -388, -198]}, "c": {"300 K": [-635, -437, -241, -56], "600 K": [-698, -499, -301, -109], "900 K": [-606, -544, -348, -158]}}, "conductivity_over_relaxation_time_1e18_per_ohm_m_s": {"300 K": [0.017, 0.17, 1.7, 17], "600 K": [0.016, 0.16, 1.6, 15], "900 K": [0.016, 0.13, 1.3, 12]}, "conductivity_over_relaxation_time_by_axis_1e18_per_ohm_m_s": {"a": {"300 K": [0.016, 0.16, 1.7, 17], "600 K": [0.016, 0.16, 1.6, 16], "900 K": [0.017, 0.15, 1.4, 14]}, "c": {"300 K": [0.018, 0.18, 1.8, 16], "600 K": [0.015, 0.15, 1.5, 12], "900 K": [0.013, 0.11, 1.1, 9.2]}}, "undoped_seebeck_coefficient_microvolt_per_K": {"600 K": -42, "900 K": -53}, "undoped_seebeck_coefficient_with_scattering_by_density_of_states_microvolt_per_K": {"600 K": -68, "900 K": -62}, "undoped_seebeck_coefficient_by_axis_microvolt_per_K": {"a": {"600 K": -46, "900 K": -80}, "c": {"600 K": null, "900 K": null}}, "undoped_conductivity_over_relaxation_time_1e18_per_ohm_m_s": {"600 K": 9.2e-05, "900 K": 0.008}, "undoped_conductivity_over_relaxation_time_by_axis_1e18_per_ohm_m_s": {"a": {"600 K": 9.4e-05, "900 K": 0.0084}, "c": {"600 K": 8.8e-05, "900 K": 0.0071}}, "undoped_carriers_of_each_sign_per_cm3": {"600 K": 3000000000000000.0, "900 K": 3.1e+17}, "fermi_level_above_the_conduction_band_bottom_eV": {"300 K": [-0.13, -0.07, 0.0, 0.11], "600 K": [-0.31, -0.19, -0.07, 0.09], "900 K": [-0.51, -0.34, -0.16, 0.04]}, "conductivity_mass_in_electron_masses": {"300 K": [1.7, 1.7, 1.6, 1.7], "600 K": [1.8, 1.8, 1.8, 1.9], "900 K": [2.1, 2.1, 2.1, 2.3]}, "seebeck_mass_in_electron_masses": {"300 K": [3.1, 3.1, 3.1, 2.7], "600 K": [2.9, 2.9, 2.9, 2.9], "900 K": [2.9, 2.9, 2.9, 2.9]}, "highest_power_factor_over_relaxation_time_1e10_W_per_m_K2_s": {"300 K": 13, "600 K": 30, "900 K": 43}, "doping_at_that_power_factor_per_cm3": {"300 K": 4e+20, "600 K": 8e+20, "900 K": 1e+21}, "seebeck_coefficient_at_that_power_factor_microvolt_per_K": {"300 K": -147, "600 K": -159, "900 K": -188}, "gap_of_these_bands_eV": 1.22}, "structure": {"cell": {"a": 6.185, "c": 12.414}, "sites": [["Ti", "8c", 0, 0, 0.245], ["Pt", "8d", 0.2559, 0.25, 0.125], ["In", "4a", 0, 0, 0], ["Sb", "4b", 0, 0, 0.5]], "relaxed_in": "r²SCAN", "starting_structure": "a calculated one from the Open Quantum Materials Database"}, "ground_state": {"method": "r²SCAN", "program": "dft", "energy_above_hull_meV_per_atom": 0, "magnetic_order": "none"}, "notes_on_the_results": {"notes": ["HSE06's levels were calculated at every k-point. A rough fit to them, from r²SCAN's bands, served only to choose the first of those k-points.", "The bands have a gap of 1.22 eV, against a gap of 0.82 eV in r²SCAN with spin–orbit coupling.", "Within 0.3 eV of their bottom, the conduction bands have minima at Γ (one valley), at the zone-boundary point k = (0, 0, 1) (one valley, shared by 2 bands), at Γ (one valley, 0.18 eV higher), at the zone-boundary point k = (0, 0, 1) (one valley, shared by 2 bands, 0.20 eV higher) and further off at other points. Here k is in the reciprocal axes of the conventional cell. Valleys with a barrier of under 15 meV between them count as one. Where two bands cross, the interpolation can make the crossing look like a valley.", "The sums count the calculated bands' states within 1.2 eV of the band edges, with BoltzTraP2's limit on the Fermi function's argument (fd._FD_XMAX) set to 60. For the second set, our script finds the mean squared velocity at each energy in bins of 0.005 meV, on up to eight randomly shifted k-meshes. Some of the higher conduction bands in that range were left out, which can make the values at 900 K slightly off.", "BoltzTraP2 interpolated the bands from 139 k-points that symmetry leaves distinct, and misses further points near the edges by about 2 meV. As a check, the sums were repeated with those further points in the interpolation, with other random shifts. That changes the given tables of Seebeck coefficients and conductivities by 9% or less, with a coefficient's size taken as at least 86 μV/K and at most 500. Any that it changes by over 10%, or doesn't give, is null, as is an axis's coefficient wherever its conductivity is. So is any mass or power factor that rests on one, or itself changes by over 10%, or whose best doping isn't settled.", "The undoped crystal's own electrons and holes change the coefficient by 10 μV/K or more up to 10¹⁸ per cm³ at 900 K, and the second set's often at heavier doping and lower temperature too. Those values hang on the gap, and on giving electrons and holes the same relaxation time.", "The undoped values hang on the gap, and the coefficient above all on the assumption that electrons and holes have the same relaxation time. At 600 K they hold only for a perfect crystal, since a real one's defects can outnumber so few carriers. At 300 K so few carriers cross the gap that they aren't given.", "The highest power factor is sought among the dopings of 10¹⁷ to 10²¹ per cm³ that give the coefficient the carriers' own sign, and leave the Fermi level within 0.5 eV of the gap. At 900 K it is still rising at one of those limits."]}, "run_times": {"this_property": ["r²SCAN+SOC single point with band energies, 7 runs (12 atoms, 75 k-points): from 14 s (bands at 5 k-points) to 47 s (bands at 61 k-points) on 16 vCPUs (AMD EPYC), summing to 3.2 min.", "Gaussian-process model of a hybrid's correction to the bands, 5 runs: 1 to 3 s each on 4 vCPUs (AMD EPYC), summing to 11 s.", "HSE06+SOC single point with band energies, 5 runs (12 atoms, 16 k-points, light settings): from 3.1 min (bands at 9 k-points) to 3.7 min (bands at 12 k-points) on 16 vCPUs (AMD EPYC), summing to 17 min.", "HSE06+SOC single point with band energies, 4 runs (12 atoms, 16 k-points, light settings): from 2.0 min (bands at 2 k-points) to 20 min (bands at 69 k-points) on 16 vCPUs (Intel Xeon), summing to 59 min.", "BoltzTraP2, band interpolation and Boltzmann transport, 2 runs (12 atoms, 38 bands): 44 s (139 irreducible k-points) and 57 s (167 irreducible k-points) on 4 vCPUs (AMD EPYC).", "BoltzTraP2, band interpolation and search for valleys (12 atoms, 38 bands, 139 irreducible k-points): 4 s on 4 vCPUs (AMD EPYC).", "Together these used 21 vCPU-hours."]}}